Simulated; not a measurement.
{"material": "NbC on β-Ga₂O₃(100)", "family": "contacts to zinc oxide and gallium oxide", "design": {"semiconductor": "beta-Ga2O3", "face": "(100)", "contact": "NbC"}, "name": "NbC on β-Ga₂O₃(100)", "semiconductor": "beta-Ga2O3", "semiconductor_face": "(100)", "contact": "NbC", "contact_structure": "rock salt", "contact_space_group": "Fm-3m", "spin": "none, so any magnetic order is left out", "terminating_element": null, "segregated_element": null, "method": "Periodic cells of alternating semiconductor and contact, each with two interfaces and its own orientation of the contact, which takes the strain. The learned potential PET-MAD chose each cell's endings and arrangement. The DFT code then relaxed all but the semiconductor's middle in r²SCAN (PAW, 480 eV). A barrier joins r²SCAN's Fermi level to the bulk's HSE06 band edges through the electrostatic potential in that middle. It and the interface energy are means of the cell's two interfaces. The interface energy is against the bulk semiconductor and the strained contact, whose strain energy is the learned potential's, at the chemical potentials given, which are in the middle of any range that is left free, and against the pure element for any added atoms. That with no reservoir has each cell at the potentials that favour it least, of those that the two crystals allow. A relaxation has settled once its forces are under 0.12 eV/Å and the next step promises under 0.03 eV, or once they are under 0.35 eV/Å and two steps have gained under 0.03 eV.", "check_against_measurements": {"summary": "This method failed its comparison with measurements on such contacts. Against published electron barriers of 28 contacts on ZnO and β-Ga₂O₃, it was 0.57 eV off (root mean square), and 0.28 eV too low on average. The difference between two contacts was 0.75 eV off, which is worse than the 0.25 eV of predicting none, as it makes barriers vary with the metal far more than measured ones do. Compounds and interface energies are unchecked. That comparison came before the search was made to favour stoichiometric faces, and a rerun of most of its cases was still worse than predicting none. The calculated gaps of ZnO and β-Ga₂O₃ are only 2.50 and 4.19 eV, against a measured 3.35 (as quoted in Allen's thesis, University of Canterbury, 2008) and 4.88 (as quoted by Mock et al., Physical Review B 96, 245205, 2017), so hole barriers are probably too low. So these values are this method's, and aren't known to be a real contact's.", "properties": {}}, "notes": ["every interface is clean and at 0 K; the search lets the outer 3 to 4 Å of each crystal mix, which for a reactive metal can take up most or all of the contact, as that may be only 11 Å thick", "the search is short and can miss the lowest arrangement, and the barriers have no image lowering or band bending", "the k-mesh is shifted to leave out the zone's centre, so states at a band's very edge aren't sampled; a negative barrier means that the Fermi level lies in the band, and its size is rough", "in choosing the cells, any more or less O than a stoichiometric face has was priced at whichever end of the semiconductor's range of chemical potentials favours it least"], "caution": "Some of these results are doubtful; see the notes after them.", "electron_barrier_eV": 0.07, "hole_barrier_eV": 4.11, "hse06_band_gap_eV": 4.19, "interface_energy_J_per_m2": 1.3, "interface_energy_with_no_reservoir_J_per_m2": 1.93, "values_are": "means over the cells", "cells_without_a_result": 0, "barrier_standard_error_eV": 0.19, "barrier_standard_error_is": "from the 0.27 eV by which such a contact's cells usually scatter", "chemical_potentials_against_the_elements_eV": {"Ga": -2.61, "O": -1.74, "Nb": -0.69, "C": -0.69}, "cells": [{"contact_face": "(111)", "contact_strains_percent": [5.8, -4.1], "area_angstrom2": 35.3, "formula": "C20Ga32Nb24O48", "electron_barrier_eV": 0.06, "hole_barrier_eV": 4.12, "interface_energy_J_per_m2": 1.3, "k_mesh": [6, 4, 1], "largest_force_eV_per_angstrom": 0.071, "relaxation_settled": true, "thickest_mixed_layer_angstrom": 0.0, "contact_atoms": 44, "contact_atoms_over_3.6_angstrom_from_the_semiconductors": 28, "structure_from_the_learned_potential": {"lattice_angstrom": [[0.0, 5.808, 0.0], [-6.077, 0.0, 0.0], [-1.523, -2.575, 38.949]], "species": ["Nb", "Nb", "Nb", "Nb", "C", "C", "C", "C", "Nb", "Nb", "Nb", "Nb", "O", "O", "O", "O", "Ga", "Ga", "Ga", "Ga", "O", "O", "O", "O", "Ga", "Ga", "Ga", "Ga", "O", "O", "O", "O", "O", "O", "O", "O", "Ga", "Ga", "Ga", "Ga", "O", "O", "O", "O", "Ga", "Ga", "Ga", "Ga", "O", "O", "O", "O", "O", "O", "O", "O", "Ga", "Ga", "Ga", "Ga", "O", "O", "O", "O", "Ga", "Ga", "Ga", "Ga", "O", "O", "O", "O", "O", "O", "O", "O", "Ga", "Ga", "Ga", "Ga", "O", "O", "O", "O", "Ga", "Ga", "Ga", "Ga", "O", "O", "O", "O", "Nb", "Nb", "Nb", "Nb", "C", "C", "C", "C", "Nb", "Nb", "Nb", "Nb", "C", "C", "C", "C", "Nb", "Nb", "Nb", "Nb", "C", "C", "C", "C", "Nb", "Nb", "Nb", "Nb", "C", "C", "C", "C"], "cartesian_positions_angstrom": [[-1.516, 0.509, -15.565], [-4.555, 0.509, -15.565], [-3.033, 3.349, -15.557], [-6.071, 3.349, -15.557], [-1.517, 2.403, -14.291], [-4.555, 2.403, -14.291], [-6.074, 5.266, -14.281], [-3.035, 5.266, -14.281], [-1.515, 4.306, -13.095], [-4.554, 4.306, -13.095], [-3.038, 1.458, -13.085], [0.0, 1.458, -13.085], [-4.555, 0.39, -11.947], [-1.517, 0.39, -11.947], [-1.519, 4.023, -10.824], [-4.558, 4.023, -10.823], [0.0, 2.833, -10.791], [-3.038, 2.833, -10.791], [-4.554, 5.751, -10.116], [-1.516, 5.751, -10.117], [0.004, 0.153, -9.119], [-3.034, 0.154, -9.12], [-3.039, 2.897, -8.865], [-0.001, 2.897, -8.865], [-1.52, 2.941, -7.83], [-4.558, 2.941, -7.83], [0.001, -0.019, -7.067], [-3.038, -0.019, -7.067], [-1.518, 4.598, -7.078], [-4.556, 4.598, -7.078], [-4.556, 1.348, -6.902], [-1.518, 1.347, -6.902], [-3.037, 0.15, -5.082], [0.001, 0.15, -5.082], [-3.038, 2.77, -4.931], [0.0, 2.77, -4.931], [-1.519, 1.561, -4.864], [-4.557, 1.561, -4.864], [-3.038, 4.38, -4.054], [0.0, 4.38, -4.054], [-1.519, 4.423, -3.02], [-4.557, 4.423, -3.02], [-1.519, 1.426, -2.931], [-4.557, 1.426, -2.931], [0.0, 1.469, -1.897], [-3.038, 1.469, -1.897], [-1.519, 4.288, -1.087], [-4.557, 4.288, -1.087], [0.0, 3.079, -1.02], [-3.038, 3.079, -1.02], [0.0, 5.69, -0.913], [-3.038, 5.69, -0.913], [-1.519, 4.504, 0.913], [-4.557, 4.504, 0.913], [-1.519, 1.308, 1.02], [-4.557, 1.308, 1.02], [0.0, 0.099, 1.087], [-3.038, 0.099, 1.087], [-1.519, 2.918, 1.897], [-4.557, 2.918, 1.897], [0.0, 2.961, 2.931], [-3.038, 2.961, 2.931], [0.0, 5.772, 3.02], [-3.038, 5.772, 3.02], [-4.557, 0.006, 4.054], [-1.519, 0.006, 4.054], [0.0, 2.826, 4.864], [-3.038, 2.826, 4.864], [-4.557, 1.616, 4.931], [-1.519, 1.616, 4.931], [-4.557, 4.237, 5.082], [-1.518, 4.237, 5.082], [-3.038, 3.039, 6.902], [-0.0, 3.038, 6.902], [-3.039, 5.597, 7.084], [0.0, 5.597, 7.083], [-1.52, 4.407, 7.067], [-4.558, 4.406, 7.067], [0.002, 1.447, 7.835], [-3.037, 1.447, 7.835], [-1.518, 1.489, 8.869], [-4.556, 1.488, 8.869], [-1.52, 4.227, 9.119], [-4.559, 4.227, 9.119], [-0.001, 4.44, 10.116], [-3.039, 4.44, 10.116], [-1.52, 1.551, 10.794], [-4.559, 1.551, 10.795], [-0.001, 0.359, 10.826], [-3.04, 0.359, 10.826], [-6.072, 3.989, 11.946], [-3.034, 3.989, 11.946], [-1.517, 2.924, 13.086], [-4.555, 2.924, 13.086], [-3.034, 0.076, 13.096], [-6.072, 0.076, 13.096], [-4.554, 4.921, 14.286], [-1.516, 4.921, 14.286], [-3.036, 1.974, 14.296], [-6.074, 1.974, 14.296], [-6.075, 3.87, 15.561], [-3.037, 3.87, 15.561], [-1.516, 1.033, 15.564], [-4.554, 1.033, 15.564], [-6.074, -0.012, 16.891], [-1.517, 2.917, 16.902], [-3.036, -0.012, 16.891], [-4.555, 2.917, 16.902], [-3.037, 1.904, 18.189], [-4.556, 4.822, 18.199], [-6.075, 1.904, 18.189], [-1.518, 4.822, 18.199], [-4.556, 0.901, 19.476], [-6.075, 3.805, 19.477], [-1.518, 0.901, 19.476], [-3.036, 3.805, 19.477], [-1.519, 2.794, 20.749], [-3.038, -0.092, 20.763], [-4.557, 2.794, 20.749], [-6.077, -0.092, 20.763], [-3.037, 1.814, 22.062], [-4.557, 4.694, 22.049], [-6.075, 1.814, 22.062], [-1.519, 4.694, 22.049]]}, "structure_relaxed_in_r2scan": {"lattice_angstrom": [[0.0, 5.808, 0.0], [-6.077, 0.0, 0.0], [-1.519, -2.488, 38.951]], "species": ["Nb", "Nb", "Nb", "Nb", "C", "C", "C", "C", "Nb", "Nb", "Nb", "Nb", "O", "O", "O", "O", "Ga", "Ga", "Ga", "Ga", "O", "O", "O", "O", "Ga", "Ga", "Ga", "Ga", "O", "O", "O", "O", "O", "O", "O", "O", "Ga", "Ga", "Ga", "Ga", "O", "O", "O", "O", "Ga", "Ga", "Ga", "Ga", "O", "O", "O", "O", "O", "O", "O", "O", "Ga", "Ga", "Ga", "Ga", "O", "O", "O", "O", "Ga", "Ga", "Ga", "Ga", "O", "O", "O", "O", "O", "O", "O", "O", "Ga", "Ga", "Ga", "Ga", "O", "O", "O", "O", "Ga", "Ga", "Ga", "Ga", "O", "O", "O", "O", "Nb", "Nb", "Nb", "Nb", "C", "C", "C", "C", "Nb", "Nb", "Nb", "Nb", "C", "C", "C", "C", "Nb", "Nb", "Nb", "Nb", "C", "C", "C", "C", "Nb", "Nb", "Nb", "Nb", "C", "C", "C", "C"], "cartesian_positions_angstrom": [[-1.518, 0.455, -15.606], [-4.557, 0.455, -15.606], [-3.038, 3.317, -15.544], [-6.076, 3.317, -15.544], [-1.519, 2.367, -14.321], [-4.557, 2.367, -14.321], [-6.076, 5.264, -14.269], [-3.038, 5.264, -14.269], [-1.519, 4.288, -13.068], [-4.557, 4.288, -13.068], [-3.038, 1.51, -13.112], [0.0, 1.51, -13.112], [-4.557, 0.345, -11.992], [-1.519, 0.345, -11.992], [-1.519, 4.019, -10.82], [-4.558, 4.018, -10.82], [-0.0, 2.79, -10.737], [-3.038, 2.79, -10.737], [-4.558, 5.789, -10.139], [-1.52, 5.79, -10.139], [-0.0, 0.096, -9.076], [-3.039, 0.096, -9.076], [-3.039, 2.91, -8.799], [-0.0, 2.91, -8.799], [-1.52, 2.953, -7.792], [-4.558, 2.953, -7.792], [-0.001, -0.027, -7.072], [-3.039, -0.028, -7.072], [-1.52, 4.588, -6.977], [-4.558, 4.588, -6.977], [-4.558, 1.342, -6.863], [-1.52, 1.342, -6.863], [-3.038, 0.164, -5.038], [0.0, 0.164, -5.038], [-3.038, 2.77, -4.931], [0.0, 2.77, -4.931], [-1.519, 1.561, -4.864], [-4.557, 1.561, -4.864], [-3.038, 4.38, -4.054], [0.0, 4.38, -4.054], [-1.519, 4.423, -3.02], [-4.557, 4.423, -3.02], [-1.519, 1.426, -2.931], [-4.557, 1.426, -2.931], [0.0, 1.469, -1.897], [-3.038, 1.469, -1.897], [-1.519, 4.288, -1.087], [-4.557, 4.288, -1.087], [0.0, 3.079, -1.02], [-3.038, 3.079, -1.02], [0.0, 5.69, -0.913], [-3.038, 5.69, -0.913], [-1.519, 4.504, 0.913], [-4.557, 4.504, 0.913], [-1.519, 1.308, 1.02], [-4.557, 1.308, 1.02], [0.0, 0.099, 1.087], [-3.038, 0.099, 1.087], [-1.519, 2.918, 1.897], [-4.557, 2.918, 1.897], [0.0, 2.961, 2.931], [-3.038, 2.961, 2.931], [0.0, 5.772, 3.02], [-3.038, 5.772, 3.02], [-4.557, 0.006, 4.054], [-1.519, 0.006, 4.054], [0.0, 2.826, 4.864], [-3.038, 2.826, 4.864], [-4.557, 1.616, 4.931], [-1.519, 1.616, 4.931], [-4.558, 4.222, 5.038], [-1.519, 4.222, 5.038], [-3.036, 3.041, 6.863], [0.002, 3.042, 6.863], [-3.036, 5.604, 6.98], [0.002, 5.604, 6.98], [-1.517, 4.412, 7.072], [-4.556, 4.411, 7.072], [0.002, 1.431, 7.793], [-3.037, 1.431, 7.793], [-1.518, 1.471, 8.801], [-4.556, 1.47, 8.801], [-1.519, 4.289, 9.075], [-4.557, 4.289, 9.075], [0.0, 4.398, 10.139], [-3.038, 4.398, 10.139], [-1.519, 1.588, 10.739], [-4.557, 1.588, 10.739], [0.0, 0.359, 10.821], [-3.038, 0.359, 10.821], [-6.076, 4.034, 11.992], [-3.038, 4.034, 11.992], [-1.519, 2.868, 13.114], [-4.557, 2.868, 13.114], [-3.038, 0.09, 13.069], [-6.076, 0.09, 13.069], [-4.557, 4.921, 14.27], [-1.519, 4.921, 14.27], [-3.038, 2.011, 14.322], [-6.076, 2.011, 14.322], [-6.076, 3.92, 15.608], [-3.038, 3.92, 15.608], [-1.519, 1.06, 15.544], [-4.557, 1.06, 15.544], [-6.076, 0.018, 16.885], [-1.519, 2.938, 16.886], [-3.038, 0.018, 16.885], [-4.557, 2.938, 16.886], [-3.038, 1.876, 18.194], [-4.557, 4.803, 18.247], [-6.076, 1.876, 18.194], [-1.519, 4.803, 18.247], [-4.557, 0.944, 19.476], [-6.076, 3.848, 19.476], [-1.519, 0.944, 19.476], [-3.038, 3.848, 19.476], [-1.519, 2.895, 20.706], [-3.038, 0.011, 20.758], [-4.557, 2.895, 20.706], [-6.076, 0.011, 20.758], [-3.038, 1.87, 22.067], [-4.557, 4.758, 22.067], [-6.076, 1.87, 22.067], [-1.519, 4.758, 22.067]]}}, {"contact_face": "(111)", "contact_strains_percent": [5.8, -4.1], "area_angstrom2": 35.3, "formula": "C20Ga32Nb24O48", "electron_barrier_eV": 0.08, "hole_barrier_eV": 4.1, "interface_energy_J_per_m2": 1.3, "k_mesh": [6, 4, 1], "largest_force_eV_per_angstrom": 0.088, "relaxation_settled": true, "thickest_mixed_layer_angstrom": 0.0, "contact_atoms": 44, "contact_atoms_over_3.6_angstrom_from_the_semiconductors": 28, "structure_from_the_learned_potential": {"lattice_angstrom": [[0.0, 5.808, 0.0], [-6.077, 0.0, 0.0], [1.515, -0.474, 38.941]], "species": ["Nb", "Nb", "Nb", "Nb", "C", "C", "C", "C", "Nb", "Nb", "Nb", "Nb", "O", "O", "O", "O", "Ga", "Ga", "Ga", "Ga", "O", "O", "O", "O", "Ga", "Ga", "Ga", "Ga", "O", "O", "O", "O", "O", "O", "O", "O", "Ga", "Ga", "Ga", "Ga", "O", "O", "O", "O", "Ga", "Ga", "Ga", "Ga", "O", "O", "O", "O", "O", "O", "O", "O", "Ga", "Ga", "Ga", "Ga", "O", "O", "O", "O", "Ga", "Ga", "Ga", "Ga", "O", "O", "O", "O", "O", "O", "O", "O", "Ga", "Ga", "Ga", "Ga", "O", "O", "O", "O", "Ga", "Ga", "Ga", "Ga", "O", "O", "O", "O", "Nb", "Nb", "Nb", "Nb", "C", "C", "C", "C", "Nb", "Nb", "Nb", "Nb", "C", "C", "C", "C", "Nb", "Nb", "Nb", "Nb", "C", "C", "C", "C", "Nb", "Nb", "Nb", "Nb", "C", "C", "C", "C"], "cartesian_positions_angstrom": [[-6.07, 2.556, -15.557], [-3.032, 2.556, -15.557], [-1.513, 5.393, -15.56], [-4.551, 5.393, -15.56], [-1.515, 3.495, -14.291], [-4.553, 3.495, -14.291], [-6.07, 0.63, -14.28], [-3.032, 0.63, -14.28], [-1.513, 1.594, -13.094], [-4.551, 1.594, -13.094], [-3.034, 4.436, -13.078], [-6.073, 4.436, -13.078], [-4.553, 5.506, -11.946], [-1.514, 5.506, -11.946], [-1.517, 1.878, -10.842], [-4.556, 1.878, -10.842], [0.002, 3.07, -10.77], [-3.036, 3.07, -10.77], [-4.557, 0.152, -10.116], [-1.519, 0.152, -10.116], [-3.038, -0.032, -9.11], [0.001, -0.032, -9.11], [-6.075, 2.916, -8.846], [-3.037, 2.917, -8.846], [-1.518, 2.958, -7.806], [-4.556, 2.958, -7.807], [-3.038, 5.771, -7.05], [0.0, 5.77, -7.05], [-1.519, 4.581, -6.993], [-4.556, 4.581, -6.993], [-1.518, 1.336, -6.921], [-4.557, 1.336, -6.921], [-3.037, 0.16, -5.069], [0.001, 0.16, -5.07], [-3.038, 2.77, -4.931], [0.0, 2.77, -4.931], [-1.519, 1.561, -4.864], [-4.557, 1.561, -4.864], [-3.038, 4.38, -4.054], [0.0, 4.38, -4.054], [-1.519, 4.423, -3.02], [-4.557, 4.423, -3.02], [-1.519, 1.426, -2.931], [-4.557, 1.426, -2.931], [0.0, 1.469, -1.897], [-3.038, 1.469, -1.897], [-1.519, 4.288, -1.087], [-4.557, 4.288, -1.087], [0.0, 3.079, -1.02], [-3.038, 3.079, -1.02], [0.0, 5.69, -0.913], [-3.038, 5.69, -0.913], [-1.519, 4.504, 0.913], [-4.557, 4.504, 0.913], [-1.519, 1.308, 1.02], [-4.557, 1.308, 1.02], [0.0, 0.099, 1.087], [-3.038, 0.099, 1.087], [-1.519, 2.918, 1.897], [-4.557, 2.918, 1.897], [0.0, 2.961, 2.931], [-3.038, 2.961, 2.931], [0.0, 5.772, 3.02], [-3.038, 5.772, 3.02], [-4.557, 0.006, 4.054], [-1.519, 0.006, 4.054], [0.0, 2.826, 4.864], [-3.038, 2.826, 4.864], [-4.557, 1.616, 4.931], [-1.519, 1.616, 4.931], [-4.557, 4.226, 5.07], [-1.519, 4.226, 5.071], [-3.037, 3.051, 6.921], [-0.001, 3.051, 6.92], [0.0, 5.615, 6.997], [-3.04, 5.615, 6.997], [-1.52, 4.427, 7.051], [-4.559, 4.425, 7.051], [-3.037, 1.431, 7.81], [0.001, 1.431, 7.81], [-1.519, 1.47, 8.847], [-4.557, 1.469, 8.847], [-4.558, 4.417, 9.111], [-1.52, 4.416, 9.111], [-0.0, 4.233, 10.118], [-3.039, 4.233, 10.118], [-1.519, 1.308, 10.769], [-4.557, 1.308, 10.769], [0.0, 2.504, 10.84], [-3.038, 2.504, 10.84], [0.002, 4.678, 11.952], [-3.036, 4.678, 11.952], [-4.557, 5.751, 13.078], [-1.519, 5.751, 13.078], [-6.071, 2.784, 13.094], [-3.032, 2.784, 13.094], [-1.515, 3.747, 14.281], [-4.554, 3.747, 14.281], [-3.036, 0.879, 14.294], [-6.074, 0.879, 14.294], [-1.513, 1.824, 15.556], [-4.552, 1.824, 15.556], [-6.074, 4.79, 15.565], [-3.035, 4.79, 15.565], [-3.035, 2.864, 16.886], [-1.516, 5.745, 16.898], [-6.073, 2.864, 16.886], [-4.554, 5.745, 16.898], [-6.073, 0.956, 18.186], [-4.554, 3.846, 18.196], [-3.035, 0.956, 18.186], [-1.515, 3.846, 18.196], [-4.554, 1.95, 19.471], [-3.035, 4.854, 19.471], [-1.516, 1.95, 19.471], [-6.073, 4.854, 19.471], [-1.516, 5.869, 20.747], [-6.073, 2.949, 20.758], [-4.554, 5.869, 20.747], [-3.035, 2.949, 20.758], [-6.074, 1.035, 22.056], [-4.554, 3.964, 22.044], [-3.036, 1.035, 22.056], [-1.516, 3.964, 22.044]]}, "structure_relaxed_in_r2scan": {"lattice_angstrom": [[0.0, 5.808, 0.0], [-6.077, 0.0, 0.0], [1.518, -0.549, 38.953]], "species": ["Nb", "Nb", "Nb", "Nb", "C", "C", "C", "C", "Nb", "Nb", "Nb", "Nb", "O", "O", "O", "O", "Ga", "Ga", "Ga", "Ga", "O", "O", "O", "O", "Ga", "Ga", "Ga", "Ga", "O", "O", "O", "O", "O", "O", "O", "O", "Ga", "Ga", "Ga", "Ga", "O", "O", "O", "O", "Ga", "Ga", "Ga", "Ga", "O", "O", "O", "O", "O", "O", "O", "O", "Ga", "Ga", "Ga", "Ga", "O", "O", "O", "O", "Ga", "Ga", "Ga", "Ga", "O", "O", "O", "O", "O", "O", "O", "O", "Ga", "Ga", "Ga", "Ga", "O", "O", "O", "O", "Ga", "Ga", "Ga", "Ga", "O", "O", "O", "O", "Nb", "Nb", "Nb", "Nb", "C", "C", "C", "C", "Nb", "Nb", "Nb", "Nb", "C", "C", "C", "C", "Nb", "Nb", "Nb", "Nb", "C", "C", "C", "C", "Nb", "Nb", "Nb", "Nb", "C", "C", "C", "C"], "cartesian_positions_angstrom": [[-6.076, 2.584, -15.543], [-3.038, 2.584, -15.543], [-1.518, 5.447, -15.61], [-4.557, 5.447, -15.61], [-1.519, 3.536, -14.322], [-4.557, 3.536, -14.322], [-6.076, 0.637, -14.271], [-3.038, 0.637, -14.271], [-1.519, 1.613, -13.068], [-4.557, 1.613, -13.068], [-3.038, 4.394, -13.115], [-6.076, 4.394, -13.115], [-4.557, 5.553, -11.994], [-1.518, 5.553, -11.994], [-1.519, 1.884, -10.837], [-4.557, 1.884, -10.837], [0.0, 3.114, -10.727], [-3.038, 3.114, -10.727], [-4.557, 0.116, -10.14], [-1.519, 0.115, -10.14], [-3.038, 0.028, -9.072], [0.0, 0.028, -9.072], [-6.076, 2.921, -8.793], [-3.038, 2.921, -8.793], [-1.518, 2.964, -7.783], [-4.557, 2.964, -7.783], [-3.038, 5.776, -7.066], [0.001, 5.776, -7.066], [-1.518, 4.587, -6.95], [-4.557, 4.587, -6.95], [-1.518, 1.344, -6.87], [-4.557, 1.344, -6.87], [-3.038, 0.166, -5.035], [-0.0, 0.166, -5.035], [-3.038, 2.77, -4.931], [0.0, 2.77, -4.931], [-1.519, 1.561, -4.864], [-4.557, 1.561, -4.864], [-3.038, 4.38, -4.054], [0.0, 4.38, -4.054], [-1.519, 4.423, -3.02], [-4.557, 4.423, -3.02], [-1.519, 1.426, -2.931], [-4.557, 1.426, -2.931], [0.0, 1.469, -1.897], [-3.038, 1.469, -1.897], [-1.519, 4.288, -1.087], [-4.557, 4.288, -1.087], [0.0, 3.079, -1.02], [-3.038, 3.079, -1.02], [0.0, 5.69, -0.913], [-3.038, 5.69, -0.913], [-1.519, 4.504, 0.913], [-4.557, 4.504, 0.913], [-1.519, 1.308, 1.02], [-4.557, 1.308, 1.02], [0.0, 0.099, 1.087], [-3.038, 0.099, 1.087], [-1.519, 2.918, 1.897], [-4.557, 2.918, 1.897], [0.0, 2.961, 2.931], [-3.038, 2.961, 2.931], [0.0, 5.772, 3.02], [-3.038, 5.772, 3.02], [-4.557, 0.006, 4.054], [-1.519, 0.006, 4.054], [0.0, 2.826, 4.864], [-3.038, 2.826, 4.864], [-4.557, 1.616, 4.931], [-1.519, 1.616, 4.931], [-4.558, 4.22, 5.036], [-1.519, 4.22, 5.036], [-3.038, 3.044, 6.87], [0.0, 3.044, 6.87], [0.0, 5.609, 6.95], [-3.038, 5.609, 6.95], [-1.519, 4.42, 7.066], [-4.557, 4.42, 7.066], [-3.038, 1.424, 7.784], [0.0, 1.424, 7.784], [-1.519, 1.469, 8.794], [-4.557, 1.468, 8.794], [-4.557, 4.36, 9.072], [-1.519, 4.36, 9.072], [0.0, 4.274, 10.14], [-3.038, 4.274, 10.14], [-1.519, 1.276, 10.727], [-4.557, 1.276, 10.727], [0.0, 2.506, 10.837], [-3.038, 2.506, 10.837], [0.0, 4.646, 11.994], [-3.038, 4.646, 11.994], [-4.557, 5.805, 13.116], [-1.519, 5.805, 13.116], [-6.077, 2.779, 13.069], [-3.038, 2.779, 13.069], [-1.519, 3.755, 14.271], [-4.557, 3.755, 14.271], [-3.038, 0.857, 14.322], [-6.076, 0.857, 14.322], [-1.519, 1.808, 15.543], [-4.558, 1.808, 15.543], [-6.076, 4.756, 15.61], [-3.038, 4.756, 15.61], [-3.038, 2.848, 16.886], [-1.519, 5.737, 16.886], [-6.076, 2.848, 16.886], [-4.557, 5.737, 16.886], [-6.076, 0.992, 18.192], [-4.557, 3.867, 18.25], [-3.038, 0.992, 18.192], [-1.519, 3.867, 18.25], [-4.557, 1.921, 19.477], [-3.038, 4.826, 19.476], [-1.519, 1.921, 19.477], [-6.076, 4.826, 19.476], [-1.519, 5.78, 20.705], [-6.076, 2.855, 20.759], [-4.557, 5.78, 20.705], [-3.038, 2.855, 20.759], [-6.077, 0.994, 22.068], [-4.557, 3.915, 22.067], [-3.038, 0.994, 22.068], [-1.519, 3.915, 22.067]]}}], "notes_on_the_results": {"notes": ["at electron barriers under 0.31 eV the Fermi level is inside r²SCAN's own conduction band, whose electrons may hold the barrier up", "the search could add or remove atoms at the chemical potentials given, as if from a reservoir, and the interface energy includes what that gained; had the two crystals been their only source, with pure elements left over, the same cells would give 1.93 J/m², or less if those elements reacted in turn", "the valence edge is the highest level on the k-mesh, without spin–orbit coupling, so the gap and the hole barrier may be a little over this method's converged values"]}, "run_times": ["structure search with the learned potential PET-MAD, 2 runs (124 atoms): 596 to 650 s each on 16 vCPUs (AMD EPYC, Intel Xeon).", "r²SCAN relaxation, 2 runs (124 atoms): 127 to 253 s each on 16 vCPUs (Intel Xeon).", "r²SCAN single point (124 atoms): 738 s on 16 vCPUs (Intel Xeon).", "r²SCAN single point (124 atoms): 160 s on 16 vCPUs (Intel Xeon)."]}